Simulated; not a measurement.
{"film": "amorphous InGaZnO₄", "guest": "Zn", "method": "Plane-wave PAW DFT in our DFT code, at Γ, in fixed periodic cells with one added atom of the guest. Many starts were proposed by a learned potential, and r²SCAN found every structure here, with a cutoff of 330 eV, coarse grids and a held total spin. Energies are single points at those structures, with a free spin and the program's search for lower electronic states, in r²SCAN, r²SCAN+rVV10 and PBEsol at 570 eV, and in HSE06 and DD-PBE0 at 510 eV. (The cutoffs are smooth, and the program's warnings quote their upper ends, 10% higher.) Another method may prefer another site, spin or path than r²SCAN's. DD-PBE0 is PBE0 with 1/ε∞ of exact exchange, here 0.25. A full shell with a wide gap was tested for a magnetic state only in r²SCAN. There is no spin–orbit coupling, and no thermal or zero-point term. A cell's highest filled and lowest empty Kohn–Sham levels are given where they lie at the guest, shifted for its images, which can put them outside the gap.", "cells": "The film is modelled by 6 periodic cells, with no surface, which were chosen from 8 for a low energy and a wide gap. First the learned potential PET-MAD-S 1.6 quenched them from the melt at a median rate of about 60 K/ps, with springs to keep hot anions from pairing. r²SCAN, in an earlier build of our DFT code, then aged each by keeping whichever of over 100 local disturbances lowered it, and r²SCAN+rVV10 relaxed it to zero stress. This record uses 3 of them.", "check_against_measurements": "We found no measured energy of solution or charge level to check these against. Ten ions' bonds in silica, two silicate glasses and As₂Se₃ were a mean of 3.7% from those in X-ray absorption, and mostly too long, which missed our mark of 3%. The measured ions have compensating charges nearby, which these lack, and six are in a glass of another composition.", "known_errors": "Cells scatter by a median 0.14 eV, and in 10 trials another seed's first search moved the stablest energy by a mean of 0.15 eV (each about 6% of a typical one), and at worst by 0.65 eV. In cells four times as large, 9 energies at charge +1 moved by a mean of 0.02 eV (about 1%), 16 at +2 by 0.10 eV (2%), and 10 at higher charges by 0.25 eV (5%), and at worst by 0.53 eV. About a tenth of charged sites have a potential that is centred away from the guest, and can be further off. VASP's r²SCAN, at the same structures, differed from 21 energies of solution by a mean of 0.04 eV (1.5%). A search twice as hard found a site over 0.1 eV lower for 16 of 81 charges, and ended that much higher for 3. Real films have rarer and deeper sites, and other defects, than a few small cells do, and their density may differ.", "film_alone": {"atoms_in_a_cell": {"Ga": 15, "In": 15, "O": 60, "Zn": 15}, "density_g_per_cm3": 6.12, "r²SCAN_permittivity_at_Γ_as_a_median_of_three_cells": {"static": 12.6, "optical": 3.97}, "gap_at_Γ_eV": {"r²SCAN": 1.51, "r²SCAN+rVV10": 1.47, "PBEsol": 0.96, "HSE06": 2.66, "DD-PBE0": 3.38}}, "definitions": "An energy of solution is that of moving one atom from its own crystal (hcp Zn, relaxed in each semilocal method on a dense mesh), or from the vacuum, to the lowest site found in a cell. Any electrons go to or from the middle of that method's gap. A real contact sets another Fermi level, and each eV higher adds the charge × 1 eV, so a negative energy needn't mean that the metal dissolves. A charge is the whole cell's, and needn't be the guest's oxidation state. Its images are corrected by Kumagai and Oba's scheme. Charges from 0 to +2 were tried. A learned potential relaxed over 100 starts in a cell, in its voids and its bonds, and at each charge r²SCAN relaxed the lowest few and some others. In cell 1 r²SCAN also started from low sites found there for Co, Pb and Ca. In cell 2 r²SCAN also started from low sites found there for Pt, Mg and Cd. In cell 3 r²SCAN also started from low sites found there for Au, Ni and Co. The guest replaces no atom, so a slow reaction with the film could end lower. A charge has values only if r²SCAN leaves no loose electron, hole or spin in the film in at least half of the cells, though the film's own bonds may take up or give a pair of electrons. A level under 0 or over the gap lies in a band. Two of the film's atoms count as bonded up to 0.33 Å over their covalent radii's sum, unless both are Si, Ge, B or P and they share two or more N, O or C neighbours. A bond is listed as broken or made only if their distance also changes by over 0.5 Å, and a metal's contacts with metals, Si or Ge aren't listed.", "stablest_charge_at_mid-gap": {"r²SCAN": "+2", "r²SCAN+rVV10": "+2", "PBEsol": "+2", "HSE06": "+2", "DD-PBE0": "+2"}, "its_mean_energy_of_solution_eV": {"from_its_crystal": {"r²SCAN": -2.75, "r²SCAN+rVV10": -2.92, "PBEsol": -2.7}, "from_the_free_atom": {"r²SCAN": -4.23, "r²SCAN+rVV10": -4.6, "PBEsol": -4.28, "HSE06": -4.4, "DD-PBE0": -4.47}}, "methods_agree_on": {"the_sign_from_its_crystal": true, "the_sign_from_the_free_atom": true}, "by_charge": {"+2": {"mean_from_its_crystal_eV": {"r²SCAN": -2.75, "r²SCAN+rVV10": -2.92, "PBEsol": -2.7}, "mean_from_the_free_atom_eV": {"r²SCAN": -4.23, "r²SCAN+rVV10": -4.6, "PBEsol": -4.28, "HSE06": -4.4, "DD-PBE0": -4.47}, "r²SCAN_lowest_sites": {"cell 1": {"from_its_crystal_eV": -2.54, "charge_correction_in_that_eV": 0.49, "film's_bonds_changed": {"broken": {"Ga–O": 1}, "made": {"Ga–O": 1}}, "neighbours_Å": "O 1.98, O 2.04, O 2.08, O 2.11, O 2.15", "guest's_Bader_charge_e": 1.32, "cell's_moment_μB": 0, "atoms_within_3.6_Å_of_the_guest_xyz": "O -1.10 1.60 0.41; O 1.20 -1.65 0.11; O 1.28 0.27 -1.62; O -1.80 -0.82 -0.73; O 0.98 0.70 1.78; Ga -0.66 1.49 2.31; Zn 1.79 -1.04 1.96; Ga 0.33 -0.80 -2.78; O -1.38 -1.68 2.16; Ga -2.38 -1.95 0.62; In -3.02 0.98 -0.30; Ga 0.28 -3.17 -0.57; In 2.98 -1.11 -1.05; In 1.46 2.32 -2.14; O 0.26 -2.60 -2.38"}, "cell 2": {"from_its_crystal_eV": -2.93, "charge_correction_in_that_eV": 0.63, "film's_bonds_changed": {"broken": {"Ga–O": 2, "In–O": 7, "Zn–O": 6}, "made": {"Ga–O": 2, "In–O": 9, "Zn–O": 6}}, "neighbours_Å": "O 1.99, O 2.00, O 2.06, O 2.06", "guest's_Bader_charge_e": 1.32, "cell's_moment_μB": 0, "atoms_within_3.6_Å_of_the_guest_xyz": "O 0.27 -1.93 0.38; O -0.89 1.47 -1.02; O 1.99 0.52 0.03; O -1.19 0.93 1.41; O 1.05 0.02 2.79; Zn -1.95 0.31 -2.23; Ga 2.48 -0.14 1.69; Ga 0.08 1.59 2.59; O -0.88 -1.31 -2.61; O 1.46 0.37 -2.66; O -2.76 -1.28 -0.59; Ga -1.87 2.49 0.39; In -1.19 -2.73 -1.12; In 0.45 2.26 -2.48; Zn 2.50 2.42 0.63; In 3.15 -0.42 -1.69"}, "cell 3": {"from_its_crystal_eV": -2.78, "charge_correction_in_that_eV": 0.36, "film's_bonds_changed": {"broken": {"Ga–O": 5, "Zn–O": 3}, "made": {"Ga–O": 2, "Zn–O": 2}}, "neighbours_Å": "O 1.96, O 1.98, O 2.00, O 2.06", "guest's_Bader_charge_e": 1.32, "cell's_moment_μB": 0, "atoms_within_3.6_Å_of_the_guest_xyz": "O -0.45 -0.35 1.87; O -1.92 -0.02 -0.45; O 1.00 1.50 -0.86; O 1.71 -1.09 -0.37; O -1.12 2.38 1.31; Ga -2.42 -1.74 0.07; In 2.89 0.79 0.02; O -1.13 -2.71 -0.70; O 2.01 1.36 1.83; In 0.08 1.39 2.93; In 0.04 3.30 -0.26; Zn 1.12 1.35 -2.81; Zn -2.38 0.26 2.31; Ga 2.16 -2.36 0.92; In -2.30 0.71 -2.39; O -1.74 2.63 -1.56; Zn -2.92 2.02 0.16"}}}}, "charges_with_no_value": {"0": "In r²SCAN an electron lies in the film, away from the guest, in most or all of the cells.", "+1": "In r²SCAN an electron lies in the film, away from the guest, in most or all of the cells."}, "doubts": ["Some of these results are doubtful; see the notes after them."], "notes_on_the_results": {"doubts": ["At charge +2 in cell 2, the film ends 0.19 eV lower in r²SCAN once the guest is taken out again, and that gain isn't counted."]}, "run_times": ["the guest's starting places, by geometry alone, 3 runs: 5 s each on 4 vCPUs (AMD EPYC).", "relaxations with a learned potential, and not DFT, 18 runs (106 atoms): 5 to 18 s each on one shared H100.", "relaxations at each charge, in r²SCAN at the searches' cutoff, in our DFT code, 3 runs (106 atoms): 439 to 602 s each on 8 vCPUs (AMD EPYC, Intel Xeon).", "relaxations at each charge, in r²SCAN at the searches' cutoff, in our DFT code, 3 runs (106 atoms): 135 to 180 s each on 4 vCPUs (AMD EPYC 9755).", "single points in r²SCAN, then r²SCAN+rVV10, then PBEsol, with the search for lower states, in our DFT code, 6 runs (105 to 106 atoms): 70 to 196 s each on 8 vCPUs (AMD EPYC, AMD EPYC 9755, Intel Xeon).", "single points in HSE06, then DD-PBE0, with the search for lower states, in our DFT code, 4 runs (105 to 106 atoms): 14 to 26 s each on one H200.", "relaxations of the film with the guest taken out, in r²SCAN at the searches' cutoff, in our DFT code, 5 runs (105 atoms): 48 to 205 s each on 4 vCPUs (AMD EPYC, AMD EPYC 9755).", "single points in r²SCAN, with the search for lower states, in our DFT code, 3 runs (105 atoms): 45 to 56 s each on 8 vCPUs (AMD EPYC, AMD EPYC 9755).", "single points in HSE06, then DD-PBE0, with the search for lower states, in our DFT code, 2 runs (106 atoms): 15 to 27 s each on one H100.", "the free atom in r²SCAN, in our DFT code (1 atoms): 19 s on 8 vCPUs (AMD EPYC).", "the free atom in r²SCAN+rVV10, in our DFT code (1 atoms): 18 s on 8 vCPUs (AMD EPYC).", "the free atom in PBEsol, in our DFT code (1 atoms): 8 s on 8 vCPUs (AMD EPYC).", "the free atom in HSE06, in our DFT code (1 atoms): 29 s on 8 vCPUs (AMD EPYC).", "the free atom in DD-PBE0, in our DFT code (1 atoms): 27 s on 8 vCPUs (AMD EPYC).", "the guest's own crystal, relaxed in r²SCAN, in our DFT code (2 atoms): 11 s on 8 vCPUs (AMD EPYC).", "the guest's own crystal, relaxed in r²SCAN+rVV10, in our DFT code (2 atoms): 12 s on 8 vCPUs (AMD EPYC).", "the guest's own crystal, relaxed in PBEsol, in our DFT code (2 atoms): 8 s on 8 vCPUs (AMD EPYC)."]}